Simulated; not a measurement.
{"property": "XPS core-level shifts at a defect", "host": "monoclinic ZrO₂", "formula": "ZrO2", "space_group": "P2_1/c", "defect": "N on a site of O next to Ta on a site of Zr", "symbol": "N_O–Ta_Zr(0)", "charge": 0, "series": ["Core-level shifts of N in monoclinic ZrO₂", "Core-level shifts of Ta in monoclinic ZrO₂", "Core-level shifts of the host's atoms around a guest on a site of O next to Ta on a site of Zr in monoclinic ZrO₂"], "method": "Every value is calculated by DFT, and not measured, in the plane-wave PAW program VASP 6.6.1. The cell has 144 sites, on a lattice from r²SCAN in our DFT code, with one mean-value k-point, a cutoff of 410 eV and the PAW files N, O, Ta_pv and Zr_sv. The start is the lowest state of this charge in an earlier search of many sites, shapes and spins, in r²SCAN and HSE06. Its relaxation is in the meta-GGA r²SCAN, as a closed shell. That state's bonds, charges and core levels are used to choose at most three atoms, within 5.5 Å of the defect. On that structure, r²SCAN, the screened hybrid HSE06 and the GGA PBEsol give each one's binding energy as the difference of two total energies (ΔSCF), without and with a whole core hole. Its electron leaves the cell, the valence electrons relax, and the atoms and the other core electrons are held. The hole has no spin, and there is no spin–orbit coupling. Such an energy holds a constant of the PAW file, so only its shift is given, from a reference in the same supercell. Our own code aligns each cell with the perfect one by its far atoms' core levels, and takes out the potential of a charged defect's images, as Kumagai and Oba's point charges (Phys. Rev. B 89, 195205) in the crystal's calculated static permittivity. Bader charges are from critic2, with the smooth valence density summed in the whole density's basins, so they can differ from all-electron ones. The warm-ups start from neutral atoms' density, which in a charged cell draws a harmless warning from VASP's mixer (BRMIX).", "definitions": "A positive shift is to a higher binding energy. It's that between two peaks of one sample, with one Fermi level, in the limit of few defects. A defect that moves the Fermi level also moves all the peaks together, which isn't counted. A charged defect's own potential is counted, with no screening by free carriers or by a nearby defect of the other sign. The initial-state part is from the Kohn–Sham core level in the ground state, and the screening part is the rest, which is negative where the electrons screen the hole better than at the reference. The final state is the one that an SCF with a closed shell reached, and there are no satellites, widths or intensities. Few atoms lie beside a dilute defect, so a shift doesn't show that its peak could be seen. A small v is a vacancy.", "lab_check": "This method missed its lab check, whose mark was a mean miss of 25%. On 36 shifts of a host's atom with one or two known bonds changed, r²SCAN's mean miss was 0.63 eV, or 56% of the measured shifts' mean size (59% in HSE06 and 52% in PBEsol). Of the 34 that were measured at 0.3 eV or more, it gave 33 the right sign and 1 almost no shift, but it gave the smaller shift of Si–H in silicon the wrong sign. All are lines of O, C, Si, Ge or As, so no metal's line was checked, and none was measured at a lone defect in a bulk crystal. They are of the same bond at a surface, at an interface or in a film, where its strain, screening and charge differ. Our shift was too large in 13 of the 14 where our defect was charged (mostly O–H), and too small in 15 of the 22 where it was neutral. On 6 shifts between two forms of a guest, mostly in heavily doped or implanted samples, r²SCAN's mean miss was 2.55 eV (89%), with every sign right. Most of that miss is from two shifts in SiO₂ between forms of opposite charge, which it made about 2.5 times too large.", "known_error": "In our tests in r²SCAN, a cell about twice as large moved 35 shifts at 16 charged defects by a mean 0.02 eV (1.5% of their mean size) and at most 0.08, and 12 shifts at 6 neutral ones by a mean 0.04 eV (6%) and at most 0.15, at a deep defect in silicon. A cutoff of 600 eV with harder PAW files for the light elements moved 20 shifts by a mean 0.01 eV (0.7%). Like atoms' core levels in the perfect cells differ by up to 0.04 eV, and mostly by under 0.01, so a shift of under 0.1 eV means little. Searching 61 defects again, with three times the random moves, found a lower state at 7 of their 183 stable charges (4%).", "notes": ["In our test on one pair of gas molecules, the frozen core of this PAW file for Ta made the Ta 4f shift 16% larger than all-electron ΔSCF's in PySCF."], "lines": [{"line": "N 1s", "atom": "N1", "which": "the defect's own N", "neighbours_in_r²SCAN": "1 Ta at 1.98 Å, 3 Zr at 2.18 to 2.29 Å and 1 O at 2.57 Å", "Bader_charge_in_r²SCAN_e": -1.61, "against": "the line of N_O(-1) in the same crystal", "shift_eV": {"r²SCAN": 0.54, "HSE06": 0.56, "PBEsol": 0.5}, "agreement_between_methods": "The three methods agree on the sign. They span 0.06 eV, or 11% of their mean size.", "parts_in_r²SCAN_eV": {"initial_state": 0.56, "screening": -0.02}, "alignment_and_images_included_in_r²SCAN_eV": 0.09, "reference_sites_in_r²SCAN": [{"neighbours": "4 Zr at 2.11 to 2.19 Å and 4 O at 2.59 to 2.72 Å", "Bader_charge_e": -1.68}]}, {"line": "Ta 4f", "atom": "Ta2", "which": "the defect's own Ta", "neighbours_in_r²SCAN": "1 N at 1.98 Å and 6 O at 1.98 to 2.23 Å", "Bader_charge_in_r²SCAN_e": 2.85, "against": "the line of Ta_Zr(+1) in the same crystal", "shift_eV": {"r²SCAN": -0.82, "HSE06": -0.87, "PBEsol": -0.76}, "agreement_between_methods": "The three methods agree on the sign. They span 0.11 eV, or 13% of their mean size.", "parts_in_r²SCAN_eV": {"initial_state": -0.69, "screening": -0.13}, "alignment_and_images_included_in_r²SCAN_eV": -0.16, "reference_sites_in_r²SCAN": [{"neighbours": "7 O at 1.94 to 2.22 Å", "Bader_charge_e": 2.94}]}, {"line": "O 1s", "atom": "O3", "which": "the O whose bonds the defect changes most, or one of several such, which is on or near a site of its own, 2.0 Å from the nearest part of the defect", "neighbours_in_r²SCAN": "1 Ta at 1.98 Å and 2 Zr at 2.14 to 2.21 Å", "Bader_charge_in_r²SCAN_e": -1.27, "against": "the line of O on the same kind of site in the perfect crystal", "shift_eV": {"r²SCAN": 0.26, "HSE06": 0.28, "PBEsol": 0.25}, "shift_from_the_mean_line_of_all_its_sites_eV": {"r²SCAN": 0.04, "HSE06": 0.03, "PBEsol": 0.02}, "agreement_between_methods": "The three methods agree on the sign. They span 0.03 eV, or 11% of their mean size.", "parts_in_r²SCAN_eV": {"initial_state": 0.33, "screening": -0.07}, "alignment_and_images_included_in_r²SCAN_eV": -0.06, "reference_sites_in_r²SCAN": [{"share": 0.5, "neighbours": "4 Zr at 2.15 to 2.27 Å", "Bader_charge_e": -1.36, "shift_from_the_mean_eV": 0.22}, {"is_this_atom's": true, "share": 0.5, "neighbours": "3 Zr at 2.05 to 2.16 Å", "Bader_charge_e": -1.3, "shift_from_the_mean_eV": -0.22}]}], "structure_in_r²SCAN": {"shape": "One N lies on a 4-fold site of O, with 1 Ta at 1.98 Å, 3 Zr at 2.18 to 2.29 Å and 5 O at 2.57 to 2.81 Å. One Ta lies on a 7-fold site of Zr, with 1 N at 1.98 Å and 6 O at 1.98 to 2.23 Å. Those two atoms are 1.98 Å apart. The site of O that holds N is of kind 1 of 2, which has 4 Zr at 2.15 to 2.27 Å in the perfect crystal.", "largest_force_eV_per_Å": 0.03, "triplet_above_the_closed_shell_at_this_structure_and_k_point_eV": 3.95, "nearest_and_most_shifted_atoms": {"columns": "atom, x, y and z (Å from the defect's middle), Bader charge (e), and initial-state shift (eV; N 1s, O 1s, Ta 4f and Zr 3d) from its own site in the perfect crystal, or for one of the defect's own atoms from its reference", "rows": ["N1 -0.296 -0.686 -0.650 -1.61 +0.56", "Ta2 0.296 0.686 0.651 +2.85 -0.69", "O3 1.488 2.119 -0.011 -1.27 +0.33", "O4 1.968 -0.364 0.984 -1.27 +0.23", "O5 -1.200 1.781 1.620 -1.33 +0.19", "O6 1.060 1.362 2.573 -1.29 +0.05", "Zr7 -1.879 -1.858 0.286 +2.62 -0.23", "O8 -0.733 -0.792 1.947 -1.34 +0.10", "O9 -0.812 1.816 -0.924 -1.33 +0.08", "Zr10 -1.459 0.273 -2.313 +2.62 -0.22", "Zr11 0.731 -2.299 -1.906 +2.64 -0.10", "O12 -2.690 -1.213 -1.611 -1.30 -0.04", "O13 0.090 -0.846 -3.349 -1.36 -0.01", "O14 -0.818 -3.462 -0.930 -1.36 -0.01", "O15 2.487 -1.230 -1.628 -1.29 -0.01", "O16 1.531 -3.015 -0.014 -1.30 -0.01", "Zr17 3.230 3.321 0.294 +2.66 +0.11", "O18 -3.621 -3.021 -0.027 -1.30 -0.11"]}, "references": {"N_O(-1)": "One N lies on a 4-fold site of O, with 4 Zr at 2.11 to 2.19 Å and 4 O at 2.59 to 2.72 Å. The site of O that holds N is of kind 1 of 2, which has 4 Zr at 2.15 to 2.27 Å in the perfect crystal.", "Ta_Zr(+1)": "One Ta lies on a 7-fold site of Zr, with 7 O at 1.94 to 2.22 Å."}, "primitive_cell_Å": ["5.1534 0.0000 -0.0098", "0.0000 5.2249 0.0000", "-0.8617 0.0000 5.2606"], "supercell_matrix": [[-1, -2, -1], [1, -2, 1], [-2, 1, 1]], "nearest_image_Å": 12.5}, "run_times": ["r²SCAN relaxation in VASP, with core levels and a triplet's single point, 3 runs (144 atoms): 706 to 1,235 s each on 16 vCPUs (AMD EPYC, Intel Xeon).", "r²SCAN relaxation of the perfect cell in VASP, with core levels and Bader charges (144 atoms): 405 s on 16 vCPUs (AMD EPYC).", "r²SCAN single point in VASP, and its Bader charges in critic2, 4 runs (144 atoms): 221 to 333 s each on 16 vCPUs (AMD EPYC, Intel Xeon).", "r²SCAN single points without a core hole and with each, in VASP, from a semilocal warm-up, 4 runs (144 atoms): 319 to 1,774 s each on 16 vCPUs (AMD EPYC).", "HSE06 single point without a core hole, in VASP, from a semilocal warm-up, 4 runs (144 atoms): 874 to 1,479 s each on 16 vCPUs (AMD EPYC).", "HSE06 single point with a core hole, in VASP, from a semilocal warm-up, 7 runs (144 atoms): 850 to 1,692 s each on 16 vCPUs (AMD EPYC, Intel Xeon).", "PBEsol single points without a core hole and with each, in VASP, from a semilocal warm-up, 4 runs (144 atoms): 239 to 565 s each on 16 vCPUs (AMD EPYC).", "PBEsol single point without a core hole, in VASP, from a semilocal warm-up (144 atoms): 140 s on 16 vCPUs (AMD EPYC)."]}